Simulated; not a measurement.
{"formula": "La2RhIn8", "space_group": "P4/mmm", "property": "vacancy", "of": {"defect": "Rh vacancy", "charge": 0}, "method": {"name": "r²SCAN supercell, relaxed in a fixed cell", "program": "dft", "known_error": "In 25 pure metals the vacancy's energy was 0.3 eV from the measured one on average and up to 1.1 eV off; no alloy or metallic compound was checked, and of magnetic compounds only two oxides, whose O vacancies were 0.3 and 0.9 eV too high."}, "notes": ["It is in a supercell of 55 atoms that repeats every 10.6 Å.", "In the compound the chemical potential of Rh is at most its element's, and wherever it is lower, the vacancy costs less by as much."], "values": {"formation_energy_with_its_atom_put_in_its_element_eV": 2.17, "the_same_with_no_atom_moved_eV": 2.24, "element_as": "fcc Rh (space group Fm-3m)", "change_of_net_moment_muB": 0.0}, "structure": {"cell": {"a": 4.72, "c": 12.443}, "sites": [["La", "2g", 0, 0, 0.3055], ["Rh", "1a", 0, 0, 0], ["In", "2e", 0, 0.5, 0.5], ["In", "2h", 0.5, 0.5, 0.3055], ["In", "4i", 0, 0.5, 0.1177]], "relaxed_in": "r²SCAN", "starting_structure": "a measured one from the Crystallography Open Database"}, "ground_state": {"method": "r²SCAN", "program": "dft", "energy_above_hull_meV_per_atom": 1, "magnetic_order": "none"}, "notes_on_the_results": {"notes": ["Relaxing moves the nearest atoms: 8 In by 0.03 Å inwards.", "A learned potential (PET-OMat) gave DFT its first guess, and found no other low minimum by pushing the atoms around this vacancy."]}, "run_times": {"this_property": ["The learned potential PET-OMat, relaxations of a supercell with a vacancy (54 atoms, 1 defect position): 29 s on 16 vCPUs (AMD EPYC).", "r²SCAN relaxation in a fixed cell, 2 runs (12 k-points): 31 s (55 atoms, 4 steps) and 39 s (54 atoms, 5 steps) on 16 vCPUs (AMD EPYC).", "r²SCAN single point, 5 runs: from 23 s (54 atoms, 12 k-points) to 3.2 min (54 atoms, 120 k-points) on 16 vCPUs (AMD EPYC), summing to 6.0 min.", "r²SCAN single point (11 atoms, 60 k-points): 19 s on 4 vCPUs (AMD EPYC).", "Together these used 2.1 vCPU-hours.", "Its runs, timed or not, include those on the perfect crystal, but not any shared ones behind its element's energy."]}}